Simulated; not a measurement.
{"series": "on bare Cu(111): SiMe₃L dissociates at its bond to L", "what_changes": "the ligand L", "about": "These values are gathered from the members' own records, and the series may have further members that aren't given here. A pair of members is compared in the methods that have both. The methods disagree on it if two put it in opposite orders, each by more than any stated margin, and it's otherwise too close to tell if one is within that margin. Signs are counted likewise. A percentage is null where the mean size is within the margin. Agreement between methods doesn't show that they're right.", "quantities": [{"quantity": "the barrier from the lowest earlier minimum on the surface to the saddle, in eV", "methods_and_checks": ["Plane-wave PAW DFT on slabs in the DFT code, with no zero-point terms. A learned potential proposed the structures, r²SCAN+rVV10 converged them, and any other method is a single point on those. This sort of step missed our check against measurements. Against 10 barriers from the gas to the dissociation of H₂, CH₄ and NH₃ on elemental metals, derived from experiments, r²SCAN+rVV10 was off by 0.34 eV on average (55% of their mean size), and too low in 9. Of 24 differences over 0.3 eV between those cases, r²SCAN+rVV10 had the right sign in 24, and was off by 0.26 eV (35%) on average. Most of the references are for a rigid face, where ours relaxes. That of H₂ on Ru is on the way in from the gas, where ours is a later saddle. No precursor was checked. RPBE has no dispersion term, so can put a state that dispersion binds, as it does a large adsorbed molecule, far too high. The methods' agreement is therefore also counted without it."], "members": [{"member": "H", "r²SCAN+rVV10": 0.16, "rev-vdW-DF2": 0.27, "RPBE": 0.52}, {"member": "NMe₂", "r²SCAN+rVV10": 1.8, "rev-vdW-DF2": 1.83, "RPBE": 2.22}], "agreement": {"margin": 0.03, "all methods but RPBE": {"on_each_member's_sign": {"agree": 2, "disagree": 0}, "on_each_pair's_order": {"agree": 1, "disagree": 0}}, "all methods": {"on_each_member's_sign": {"agree": 2, "disagree": 0}, "on_each_pair's_order": {"agree": 1, "disagree": 0}}, "rev-vdW-DF2 against r²SCAN+rVV10": {"on_each_member's_sign": {"agree": 2, "disagree": 0}, "on_each_pair's_order": {"agree": 1, "disagree": 0}, "mean_difference": 0.07, "mean_absolute_difference_as_percent_of_the_mean_size": 7.1, "mean_absolute_difference_in_changes_between_members_as_percent_of_their_mean_size": 4.9}, "RPBE against r²SCAN+rVV10": {"on_each_member's_sign": {"agree": 2, "disagree": 0}, "on_each_pair's_order": {"agree": 1, "disagree": 0}, "mean_difference": 0.39, "mean_absolute_difference_as_percent_of_the_mean_size": 39.8, "mean_absolute_difference_in_changes_between_members_as_percent_of_their_mean_size": 3.7}}}, {"quantity": "the largest rise on the whole way from the reactants to the products, any desorption included, in eV", "methods_and_checks": ["Plane-wave PAW DFT on slabs in the DFT code, with no zero-point terms. A learned potential proposed the structures, r²SCAN+rVV10 converged them, and any other method is a single point on those. This sort of step missed our check against measurements. Against 10 barriers from the gas to the dissociation of H₂, CH₄ and NH₃ on elemental metals, derived from experiments, r²SCAN+rVV10 was off by 0.34 eV on average (55% of their mean size), and too low in 9. Of 24 differences over 0.3 eV between those cases, r²SCAN+rVV10 had the right sign in 24, and was off by 0.26 eV (35%) on average. Most of the references are for a rigid face, where ours relaxes. That of H₂ on Ru is on the way in from the gas, where ours is a later saddle. No precursor was checked. RPBE has no dispersion term, so can put a state that dispersion binds, as it does a large adsorbed molecule, far too high. The methods' agreement is therefore also counted without it."], "members": [{"member": "H", "r²SCAN+rVV10": 0.16, "rev-vdW-DF2": 0.27, "RPBE": 0.78}, {"member": "NMe₂", "r²SCAN+rVV10": 1.8, "rev-vdW-DF2": 1.83, "RPBE": 2.98}], "agreement": {"margin": 0.03, "all methods but RPBE": {"on_each_member's_sign": {"agree": 2, "disagree": 0}, "on_each_pair's_order": {"agree": 1, "disagree": 0}}, "all methods": {"on_each_member's_sign": {"agree": 2, "disagree": 0}, "on_each_pair's_order": {"agree": 1, "disagree": 0}}, "rev-vdW-DF2 against r²SCAN+rVV10": {"on_each_member's_sign": {"agree": 2, "disagree": 0}, "on_each_pair's_order": {"agree": 1, "disagree": 0}, "mean_difference": 0.07, "mean_absolute_difference_as_percent_of_the_mean_size": 7.1, "mean_absolute_difference_in_changes_between_members_as_percent_of_their_mean_size": 4.9}, "RPBE against r²SCAN+rVV10": {"on_each_member's_sign": {"agree": 2, "disagree": 0}, "on_each_pair's_order": {"agree": 1, "disagree": 0}, "mean_difference": 0.9, "mean_absolute_difference_as_percent_of_the_mean_size": 91.8, "mean_absolute_difference_in_changes_between_members_as_percent_of_their_mean_size": 34.1}}}, {"quantity": "the saddle's energy from the gas, in eV", "methods_and_checks": ["Plane-wave PAW DFT on slabs in the DFT code, with no zero-point terms. A learned potential proposed the structures, r²SCAN+rVV10 converged them, and any other method is a single point on those. This sort of step missed our check against measurements. Against 10 barriers from the gas to the dissociation of H₂, CH₄ and NH₃ on elemental metals, derived from experiments, r²SCAN+rVV10 was off by 0.34 eV on average (55% of their mean size), and too low in 9. Of 24 differences over 0.3 eV between those cases, r²SCAN+rVV10 had the right sign in 24, and was off by 0.26 eV (35%) on average. Most of the references are for a rigid face, where ours relaxes. That of H₂ on Ru is on the way in from the gas, where ours is a later saddle. No precursor was checked. RPBE has no dispersion term, so can put a state that dispersion binds, as it does a large adsorbed molecule, far too high. The methods' agreement is therefore also counted without it."], "members": [{"member": "H", "r²SCAN+rVV10": -0.52, "rev-vdW-DF2": -0.24, "RPBE": 0.78}, {"member": "NMe₂", "r²SCAN+rVV10": 0.87, "rev-vdW-DF2": 1.17, "RPBE": 2.98}], "agreement": {"margin": 0.03, "all methods but RPBE": {"on_each_member's_sign": {"agree": 2, "disagree": 0}, "on_each_pair's_order": {"agree": 1, "disagree": 0}}, "all methods": {"on_each_member's_sign": {"agree": 1, "disagree": 1}, "on_each_pair's_order": {"agree": 1, "disagree": 0}}, "rev-vdW-DF2 against r²SCAN+rVV10": {"on_each_member's_sign": {"agree": 2, "disagree": 0}, "on_each_pair's_order": {"agree": 1, "disagree": 0}, "mean_difference": 0.29, "mean_absolute_difference_as_percent_of_the_mean_size": 41.7, "mean_absolute_difference_in_changes_between_members_as_percent_of_their_mean_size": 1.4}, "RPBE against r²SCAN+rVV10": {"on_each_member's_sign": {"agree": 1, "disagree": 1}, "on_each_pair's_order": {"agree": 1, "disagree": 0}, "mean_difference": 1.71, "mean_absolute_difference_as_percent_of_the_mean_size": 245.3, "mean_absolute_difference_in_changes_between_members_as_percent_of_their_mean_size": 58.3}}}, {"quantity": "the adsorption energy, in eV", "methods_and_checks": ["Plane-wave PAW DFT on slabs in the DFT code, with no zero-point terms. A learned potential proposed the structures, r²SCAN+rVV10 converged them, and any other method is a single point on those. This sort of step missed our check against measurements. Against 10 barriers from the gas to the dissociation of H₂, CH₄ and NH₃ on elemental metals, derived from experiments, r²SCAN+rVV10 was off by 0.34 eV on average (55% of their mean size), and too low in 9. Of 24 differences over 0.3 eV between those cases, r²SCAN+rVV10 had the right sign in 24, and was off by 0.26 eV (35%) on average. Most of the references are for a rigid face, where ours relaxes. That of H₂ on Ru is on the way in from the gas, where ours is a later saddle. No precursor was checked. RPBE has no dispersion term, so can put a state that dispersion binds, as it does a large adsorbed molecule, far too high. The methods' agreement is therefore also counted without it."], "members": [{"member": "H", "r²SCAN+rVV10": -0.68, "rev-vdW-DF2": -0.51, "RPBE": 0.26}, {"member": "NMe₂", "r²SCAN+rVV10": -0.93, "rev-vdW-DF2": -0.66, "RPBE": 0.75}], "agreement": {"margin": 0.03, "all methods but RPBE": {"on_each_member's_sign": {"agree": 2, "disagree": 0}, "on_each_pair's_order": {"agree": 1, "disagree": 0}}, "all methods": {"on_each_member's_sign": {"agree": 0, "disagree": 2}, "on_each_pair's_order": {"agree": 0, "disagree": 1}}, "rev-vdW-DF2 against r²SCAN+rVV10": {"on_each_member's_sign": {"agree": 2, "disagree": 0}, "on_each_pair's_order": {"agree": 1, "disagree": 0}, "mean_difference": 0.22, "mean_absolute_difference_as_percent_of_the_mean_size": 27.3, "mean_absolute_difference_in_changes_between_members_as_percent_of_their_mean_size": 40.0}, "RPBE against r²SCAN+rVV10": {"on_each_member's_sign": {"agree": 0, "disagree": 2}, "on_each_pair's_order": {"agree": 0, "disagree": 1}, "mean_difference": 1.31, "mean_absolute_difference_as_percent_of_the_mean_size": 162.7, "mean_absolute_difference_in_changes_between_members_as_percent_of_their_mean_size": 296.0}}}, {"quantity": "the reaction energy, in eV", "methods_and_checks": ["Plane-wave PAW DFT on slabs in the DFT code, with no zero-point terms. A learned potential proposed the structures, r²SCAN+rVV10 converged them, and any other method is a single point on those. This sort of step missed our check against measurements. Against 10 barriers from the gas to the dissociation of H₂, CH₄ and NH₃ on elemental metals, derived from experiments, r²SCAN+rVV10 was off by 0.34 eV on average (55% of their mean size), and too low in 9. Of 24 differences over 0.3 eV between those cases, r²SCAN+rVV10 had the right sign in 24, and was off by 0.26 eV (35%) on average. Most of the references are for a rigid face, where ours relaxes. That of H₂ on Ru is on the way in from the gas, where ours is a later saddle. No precursor was checked. RPBE has no dispersion term, so can put a state that dispersion binds, as it does a large adsorbed molecule, far too high. The methods' agreement is therefore also counted without it."], "members": [{"member": "H", "r²SCAN+rVV10": -1.07, "rev-vdW-DF2": -0.69, "RPBE": 0.42}, {"member": "NMe₂", "r²SCAN+rVV10": -0.45, "rev-vdW-DF2": -0.04, "RPBE": 1.72}], "agreement": {"margin": 0.03, "all methods but RPBE": {"on_each_member's_sign": {"agree": 2, "disagree": 0}, "on_each_pair's_order": {"agree": 1, "disagree": 0}}, "all methods": {"on_each_member's_sign": {"agree": 0, "disagree": 2}, "on_each_pair's_order": {"agree": 1, "disagree": 0}}, "rev-vdW-DF2 against r²SCAN+rVV10": {"on_each_member's_sign": {"agree": 2, "disagree": 0}, "on_each_pair's_order": {"agree": 1, "disagree": 0}, "mean_difference": 0.395, "mean_absolute_difference_as_percent_of_the_mean_size": 52.0, "mean_absolute_difference_in_changes_between_members_as_percent_of_their_mean_size": 4.8}, "RPBE against r²SCAN+rVV10": {"on_each_member's_sign": {"agree": 0, "disagree": 2}, "on_each_pair's_order": {"agree": 1, "disagree": 0}, "mean_difference": 1.83, "mean_absolute_difference_as_percent_of_the_mean_size": 240.8, "mean_absolute_difference_in_changes_between_members_as_percent_of_their_mean_size": 109.7}}}]}